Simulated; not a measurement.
{"formula": "Zn2VN3", "space_group": "Cmc2_1", "property": "point defect", "of": {"defect": "Mo on V's site"}, "method": {"name": "r²SCAN supercell at one k-point, searched from several starting structures in PBEsol, relaxed in VASP, given its energies by single points in our DFT code, corrected for its size, and set against HSE06's band edges", "program": "VASP 6.6.1 for the supercells' structures, with our DFT code for their energies, our DFT code for the band edges and the permittivity, and pydefect 0.10.1 for the correction", "known_error": "Twenty donors' levels were 0.15 eV from measured ones on average, but the seven deeper than 0.1 eV were 0.4 off and the worst 1.4; formation energies were 0.5 eV off for Schottky and Frenkel pairs, nearly all in halides, and a like calculation of neutral oxygen vacancies was 0.8 eV off. All those tests but the oxygen vacancies' had VASP's energies for the supercells, and not our DFT code's. The cells weren't relaxed again in our DFT code, which would usually change the energies only slightly."}, "notes": ["Charges from +1 to −1 were calculated, in a supercell of 72 atoms whose images lie 9.5 Å apart. There, at one mean-value k-point, away from Γ, VASP relaxed ten defect structures with PBEsol, and then, with r²SCAN, the best at each charge that the defect held. A relaxation stops, often at its first step in the second functional, once it is predicted to gain under 4 meV more in the first or 8 meV in the second, and that gain is counted. One that runs out of steps may have up to 50 meV left. The size correction (after Kumagai and Oba) uses a static permittivity of 14.6 to 17.3 by axis.", "Only the nearest neighbours are listed, so longer bonds may be left out.", "The remaining notes are on the crystal's structure and ground state.", "The gap in r²SCAN is typically 20 to 30% too narrow, by our tests."], "caution": "Some of these results are doubtful; see the notes after them.", "structure": {"cell": {"a": 9.475, "b": 5.555, "c": 5.225}, "sites": [["Zn", "8b", 0.1665, 0.1642, 0], ["V", "4a", 0, 0.337, 0.4885], ["N", "4a", 0, 0.3548, 0.8453], ["N", "8b", 0.1524, 0.1803, 0.3869]], "relaxed_in": "r²SCAN", "starting_structure": "a calculated one from the Materials Project"}, "values": {"host_band_gap_eV": 2.35, "stable_charges": [1, 0], "further_charges_may_be_stable": true, "transition_levels": [{"charges": "+1/0", "above_valence_band_eV": null, "below_conduction_band_eV": null}], "formation_energy_with_fermi_level_at_valence_band_top_eV": {"+1": -1.28, "0": null}, "formation_energy_with_fermi_level_in_mid_gap_eV": -0.11, "growth_for_these_energies": {"chemical_potentials_from_elements_at_0_K_eV": {"Mo": -1.15, "V": -2.28}, "in_equilibrium_with": ["elemental Zn", "solid VN from the Materials Project", "solid Zn₃MoN₄ from the Materials Project"]}, "unpaired_electrons": {"+1": 0, "0": 1}}, "ground_state": {"method": "r²SCAN", "program": "our DFT code", "energy_above_hull_meV_per_atom": 0, "magnetic_order": "none"}, "notes_on_the_results": {"notes": ["Aligned by the mean electrostatic potential, HSE06's valence-band top lies 0.55 eV below r²SCAN's, and its conduction-band bottom 0.35 eV above r²SCAN's, whose gap is 1.44 eV with the supercell's settings. Unless it is said below, a deep level stays put while those edges move, so its depth changes by that edge's shift.", "The formation energies and levels are from single points in our DFT code with r²SCAN, at the same k-point, on the structures that VASP relaxed: the perfect cell's and the defect's at a charge of +1, and also as the trapped electron distorts it. The elements' energies are our DFT code's too, as the chemical potentials are. The structures, the spins and the orbitals that decide which states count are VASP's. So are r²SCAN's own gap and band edges above.", "It isn't known whether the defect can turn negative.", "At a charge of +1, it has 4 N at 1.82 to 1.90 Å, where V had 4 N at 1.77 to 1.87 Å. At a charge of 0 the defect has the localised electron. 26% of its orbital is on one Mo, with 34% in all on three V, up to 5.2 Å away. The Mo's 4 bonds to N, of 1.82 to 1.90 Å, lengthen by 0.03 Å.", "By these energies the crystal can't form from N₂ at 1000 K and 1 bar (−1.03 eV for N), so the growth that needs the least of that gas is taken, whether or not it is the best.", "Where Mo has a partly filled d or f shell, its levels are less sure, since r²SCAN misplaces such a shell. At a charge of −1 the extra electrons spread widely from each of the search's usual starting structures that settled in PBEsol, whose conduction band lies too low. So four distorted starting structures were relaxed again at a k-point where that band lies 0.26 eV higher. None gave a settled structure with those electrons localised in the gap. A DX centre isn't ruled out.", "These further numbers aren't settled. The distortion that traps the electron costs 0.29 eV, so that its light would peak at 2.00 eV.", "At a charge of 0 the electron is loosely trapped. In our tests such ones came out up to 1.1 eV deeper than in HSE06, so that charge's energy and levels aren't settled.", "These numbers aren't settled, and are only for information. With the Fermi level at the valence-band top, the formation energy came out at 1.01 eV at a charge of 0. A localised carrier's energy is from an orbital of the distorted cell without it, and moves with its band edge from r²SCAN to HSE06. Counted from the valence-band top, the runs put the level (+1/0) at 2.29 eV.", "With the Fermi level less than 1.28 eV above the valence-band top its energy is below zero, so it would form until it had pushed the Fermi level back."]}, "run_times": {"this_property": ["Our DFT code, r²SCAN single point (12 atoms, 72 k-points): 14 s on 4 vCPUs (Intel Xeon).", "Our DFT code, HSE06 single point with band energies (12 atoms, 5×5×5 k-mesh, bands at 5 k-points): 86 s on 16 vCPUs (AMD EPYC).", "Our DFT code, r²SCAN single point with band energies (12 atoms, 126 k-points, bands at 4 k-points): 11 s on 4 vCPUs (Intel Xeon 6975P-C).", "Our DFT code, r²SCAN DFPT Γ-point phonons, permittivity and Born charges with their ground state (12 atoms, 5×5×5 k-mesh, further k-points of its own for the field's response): 2.1 min on 4 vCPUs (Intel Xeon 6975P-C).", "pydefect, finite-size charge corrections, 14 runs: 2 to 3 s each on 4 vCPUs (AMD EPYC), summing to 32 s.", "Our DFT code, r²SCAN single point, 3 runs (72 atoms, 1 k-point): from 16 s to 21 s (charged cell) on 4 vCPUs (Intel Xeon), summing to 54 s.", "Our DFT code, r²SCAN single point with band energies (12 atoms, 126 k-points, bands at 16 k-points): 14 s on 4 vCPUs (Intel Xeon).", "Its runs, timed or not, include those on the perfect crystal, and any on an element, but not those behind its hull of competing phases."]}}